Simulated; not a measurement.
{"material": "amorphous SiO₂/largely crystalline HfO₂ with an oxide layer of 50% B and 50% V", "family": "dipole layers between amorphous silica and largely crystalline hafnia", "design": {"dopant": "B", "codopant": "V", "share": 50}, "added_cations_1e14_per_cm2": {"B": 3.63, "V": 3.63}, "method": "Learned potentials made this structure. NEP89 quenched the two films, and PET-MAD relaxed them, and then, with every mass set to 25 u, melted the middle of the stack at 5000 K, held it at 3200 K for 4.5 ps, cooled it to 1400 K in 9 ps and then to 100 K, and relaxed it. r²SCAN at 500 eV (PAW, Γ point, dipole correction) then relaxed it for up to 12 steps, towards 0.12 eV/Å. Atoms tagged 0 stayed where the potentials put them, and those tagged 2 moved as one body. The undoped stacks' and crystalline oxides' values were calculated beforehand in the DFT code, with the same PAW files. A threshold shift is the vacuum step of a blank, which is the same stack with a layer of HfO₂, less this stack's.", "check_against_measurements": "This method missed its check: for six elements, differences between mean shifts were 0.32 V off, where 0.25 was allowed and predicting no change gives 0.44. That supports a large change's direction, and not its size. The other quantities are unchecked. No measured shift was compared for B. No measured shift was compared for V.", "limits": "There is no silicon channel, gate metal or fixed charge, and the layer was put at the interface by hand. The potentials have no explicit long-range electrostatics. PET-MAD's energies favour large dipoles more than r²SCAN's do, so it probably exaggerates differences between layers. The slab's free faces can set its gap. The melt's height is fixed by an assumed volume for each oxide, which the added thickness mostly repeats.", "note": "This is one small glass. Its step scatters from glass to glass by 0.6 to 1.2 V, depending on the layer, so only the mean of many is a prediction. A state's shares are as the DFT code divides it among the atoms, and another division would give other shares.", "zero_of_the_shifts": "The blank only adds HfO₂ to HfO₂, which should shift nothing, yet its vacuum step lies 0.26 ± 0.05 V from that of the stack with no layer, for an unknown cause. So the zero of these shifts is unsure by about that much, and those from the blank were mostly more negative than the measured ones. This layer's mean shift is negative from the blank and positive from the stack with no layer, so the calculation doesn't show which way it moves a threshold.", "threshold_shift_of_all_cells_V": {"mean": -0.164, "standard_error": 0.074, "cells": 119, "mean_from_the_stack_with_no_layer": 0.111}, "r2SCAN": {"vacuum_step_hafnia_less_silica_eV": -2.024, "slab_gap_eV": 2.006, "highest_filled_state_shares": {"O": 0.96, "Si": 0.03, "Hf": 0.0, "B": 0.0, "V": 0.0}, "lowest_empty_state_shares": {"O": 0.26, "Si": 0.0, "Hf": 0.02, "B": 0.0, "V": 0.71}, "threshold_shift_V": 0.795, "largest_force_left_eV_per_angstrom": 0.126, "dopants": {"B": {"effective_coordination_number": 2.93, "oxygen_bond_angstrom": 1.37, "share_of_its_oxygens_on_Si": 0.09, "share_of_its_oxygens_on_Hf": 0.73}, "V": {"effective_coordination_number": 3.83, "oxygen_bond_angstrom": 1.711, "share_of_its_oxygens_on_Si": 0.06, "share_of_its_oxygens_on_Hf": 0.76}}, "Si_O_Si_bridges": 46, "oxygens_on_one_Si": 4, "O_O_bonds": 0}, "structure_from_the_learned_potentials": {"cell_angstrom": [10.5, 10.5, 29.0], "elements": "O Si O O Si Si O O O O O Si O Si O Si O O Si O O O O Si Si O Si O Si O Si O O O Si Si O O Si O O O Si O Si O Si Si Si O O O Si Si O O O Si O O O O O O O Si O O O O O O O O O Hf Hf O O O O O O O O Hf O O O O O O O Hf O O O O O O Hf Hf O O O O Hf O Hf Hf O O O Hf Hf O O O O Hf O O O Hf O Hf O O O Hf Hf Hf O Hf O Hf O Hf Hf Hf Hf O O Hf B O V O B O O B O O O V O O V O O V O O O O O B", "tags": "100000110010011000101101101111001010101110010001001100001110001000001010212211122222122112221212211112211111122111121221112122222222221111221111111111111111111111111111", "positions_angstrom": [[8.388, 9.362, 9.472], [5.124, 1.172, 6.066], [5.323, 3.706, 8.404], [8.865, 1.651, 5.768], [7.66, 2.62, 6.287], [10.136, 1.412, 6.739], [7.897, 1.164, 12.143], [3.708, 0.501, 10.257], [8.237, 4.099, 6.035], [4.528, 6.225, 8.41], [0.039, 8.393, 12.099], [8.641, 9.618, 7.895], [7.549, 8.554, 5.044], [4.688, 1.432, 11.121], [3.992, 2.771, 11.655], [0.167, 6.698, 8.43], [8.772, 8.165, 7.193], [3.753, 8.69, 8.871], [2.86, 10.005, 9.307], [9.89, 0.076, 7.617], [0.008, 4.15, 9.955], [5.299, 0.744, 12.442], [0.75, 8.021, 7.633], [9.841, 7.129, 11.39], [1.112, 9.609, 11.83], [2.434, 0.303, 7.929], [7.407, 8.459, 10.43], [8.246, 7.303, 11.196], [3.13, 4.107, 11.419], [3.288, 4.464, 9.838], [5.025, 7.752, 8.454], [9.002, 6.321, 5.225], [5.94, 1.768, 10.121], [10.246, 2.674, 7.767], [8.84, 2.117, 11.31], [6.013, 2.256, 8.6], [0.366, 0.442, 12.443], [3.163, 4.462, 7.006], [9.716, 2.891, 9.302], [1.616, 3.834, 11.883], [6.789, 9.363, 11.583], [3.552, 1.296, 5.685], [1.809, 5.321, 6.704], [2.376, 9.376, 12.784], [9.44, 5.14, 6.253], [1.423, 5.681, 8.257], [2.34, 0.419, 6.319], [0.101, 4.242, 11.594], [8.935, 7.883, 5.585], [7.305, 10.165, 7.171], [1.572, 9.634, 10.252], [9.631, 3.136, 12.322], [4.047, 4.688, 8.398], [1.264, 8.144, 6.084], [5.156, 1.198, 7.703], [0.493, 4.634, 5.984], [6.221, 7.854, 9.53], [6.766, 0.087, 12.613], [8.24, 3.113, 10.111], [9.471, 5.82, 7.731], [0.996, 1.225, 5.914], [10.416, 8.448, 5.181], [10.201, 5.727, 12.109], [2.024, 6.709, 5.838], [6.22, 2.295, 5.575], [6.49, 9.203, 6.123], [7.465, 2.416, 7.892], [5.609, 8.139, 6.978], [10.439, 7.124, 9.908], [2.268, 9.375, 5.797], [9.951, 1.524, 10.211], [5.518, 10.246, 5.388], [4.432, 5.047, 23.906], [3.509, 4.678, 19.093], [6.917, 10.296, 22.139], [8.392, 3.296, 23.526], [1.429, 8.434, 18.531], [5.16, 8.576, 20.183], [0.224, 6.764, 18.199], [1.667, 3.293, 22.14], [4.434, 8.545, 23.903], [6.914, 3.297, 22.143], [9.639, 3.305, 21.938], [4.435, 1.546, 23.903], [8.457, 4.928, 19.906], [5.802, 5.047, 22.433], [4.392, 10.298, 21.946], [0.069, 6.075, 15.295], [1.143, 2.366, 14.392], [1.667, 6.793, 22.142], [1.992, 1.541, 23.953], [9.687, 1.548, 23.892], [9.291, 8.81, 15.894], [0.553, 5.044, 22.425], [2.429, 1.453, 16.794], [7.246, 8.548, 23.954], [1.991, 5.041, 23.955], [1.825, 8.555, 16.46], [2.699, 7.057, 19.135], [5.664, 5.034, 20.368], [7.983, 10.3, 15.827], [0.556, 8.542, 22.423], [4.388, 6.798, 21.947], [6.981, 1.607, 16.545], [8.172, 1.765, 19.991], [0.606, 10.24, 17.535], [1.589, 1.372, 18.689], [6.086, 2.934, 18.157], [2.992, 8.612, 14.486], [0.557, 1.542, 22.422], [7.247, 1.545, 23.953], [5.62, 1.446, 20.342], [8.929, 3.018, 17.905], [9.066, 10.118, 19.959], [4.753, 3.284, 19.823], [1.992, 8.544, 23.953], [3.248, 1.901, 19.597], [6.916, 6.796, 22.143], [1.669, 10.294, 22.137], [1.698, 5.191, 18.424], [5.439, 6.724, 17.945], [8.08, 8.519, 20.154], [9.685, 5.049, 23.899], [9.755, 3.484, 19.852], [9.687, 8.545, 23.894], [8.393, 6.794, 23.527], [4.387, 3.302, 21.948], [9.639, 6.797, 21.938], [7.245, 5.046, 23.956], [3.137, 3.292, 23.532], [8.393, 10.295, 23.523], [5.804, 1.546, 22.432], [9.642, 10.297, 21.938], [3.139, 10.292, 23.529], [2.498, 9.975, 19.332], [9.022, 6.934, 16.23], [0.22, 1.387, 20.197], [9.149, 6.769, 19.7], [3.139, 6.792, 23.532], [5.805, 8.547, 22.431], [4.396, 10.408, 19.801], [0.91, 3.301, 18.483], [0.506, 5.094, 20.268], [4.602, 6.639, 19.693], [5.932, 2.41, 16.874], [4.659, 0.244, 17.754], [5.956, 7.541, 16.495], [4.823, 2.511, 16.115], [1.057, 9.717, 16.323], [1.106, 10.195, 15.061], [4.004, 7.413, 13.238], [3.319, 6.278, 13.308], [0.125, 8.715, 20.082], [1.999, 5.368, 16.475], [8.213, 6.885, 17.99], [3.957, 0.956, 16.369], [9.307, 1.114, 14.979], [6.607, 9.076, 16.778], [7.814, 1.905, 18.318], [3.893, 10.386, 15.084], [8.474, 0.26, 18.033], [0.296, 1.061, 14.128], [7.027, 10.146, 14.123], [4.526, 7.819, 15.696], [7.146, 6.689, 15.517], [2.238, 6.404, 14.297], [3.594, 5.236, 12.485], [1.407, 5.876, 15.36]]}, "structure_after_r2SCAN": {"cell_angstrom": [10.5, 10.5, 29.0], "elements": "O Si O O Si Si O O O O O Si O Si O Si O O Si O O O O Si Si O Si O Si O Si O O O Si Si O O Si O O O Si O Si O Si Si Si O O O Si Si O O O Si O O O O O O O Si O O O O O O O O O Hf Hf O O O O O O O O Hf O O O O O O O Hf O O O O O O Hf Hf O O O O Hf O Hf Hf O O O Hf Hf O O O O Hf O O O Hf O Hf O O O Hf Hf Hf O Hf O Hf O Hf Hf Hf Hf O O Hf B O V O B O O B O O O V O O V O O V O O O O O B", "tags": "100000110010011000101101101111001010101110010001001100001110001000001010212211122222122112221212211112211111122111121221112122222222221111221111111111111111111111111111", "positions_angstrom": [[8.403, 9.381, 9.471], [5.124, 1.172, 6.066], [5.323, 3.706, 8.404], [8.865, 1.651, 5.768], [7.66, 2.62, 6.287], [10.136, 1.412, 6.739], [8.107, 1.177, 12.117], [3.843, 0.375, 10.29], [8.237, 4.099, 6.035], [4.528, 6.225, 8.41], [0.007, 8.491, 12.072], [8.641, 9.618, 7.895], [7.549, 8.554, 5.044], [4.741, 1.405, 11.132], [3.787, 2.602, 11.598], [0.167, 6.698, 8.43], [8.772, 8.165, 7.193], [3.753, 8.69, 8.871], [2.906, 10.002, 9.296], [9.89, 0.076, 7.617], [0.222, 4.15, 10.0], [5.484, 0.907, 12.487], [0.75, 8.021, 7.633], [9.812, 7.209, 11.376], [1.299, 9.48, 11.836], [2.434, 0.303, 7.929], [7.384, 8.515, 10.409], [8.222, 7.402, 11.232], [3.252, 4.095, 11.376], [3.265, 4.398, 9.792], [5.025, 7.752, 8.454], [9.002, 6.321, 5.225], [5.964, 1.83, 10.138], [10.246, 2.674, 7.767], [9.056, 2.157, 11.332], [6.013, 2.256, 8.6], [0.948, 0.464, 12.417], [3.163, 4.462, 7.006], [9.906, 2.903, 9.337], [1.793, 4.294, 12.023], [6.739, 9.495, 11.482], [3.552, 1.296, 5.685], [1.809, 5.321, 6.704], [2.493, 8.919, 12.761], [9.44, 5.14, 6.253], [1.423, 5.681, 8.257], [2.34, 0.419, 6.319], [0.242, 4.367, 11.632], [8.935, 7.883, 5.585], [7.305, 10.165, 7.171], [1.663, 9.555, 10.25], [9.859, 3.178, 12.339], [4.047, 4.688, 8.398], [1.264, 8.144, 6.084], [5.156, 1.198, 7.703], [0.493, 4.634, 5.984], [6.224, 7.86, 9.522], [6.928, 0.157, 12.567], [8.434, 3.114, 10.121], [9.471, 5.82, 7.731], [0.996, 1.225, 5.914], [10.416, 8.448, 5.181], [10.133, 5.801, 12.108], [2.024, 6.709, 5.838], [6.22, 2.295, 5.575], [6.49, 9.203, 6.123], [7.465, 2.416, 7.892], [5.609, 8.139, 6.978], [10.414, 7.132, 9.904], [2.268, 9.375, 5.797], [10.182, 1.554, 10.26], [5.518, 10.246, 5.388], [5.439, 4.782, 23.518], [4.482, 4.405, 18.744], [7.924, 10.031, 21.75], [9.398, 3.032, 23.137], [2.461, 8.155, 18.218], [6.207, 8.308, 19.789], [1.308, 6.503, 17.98], [2.674, 3.028, 21.751], [5.441, 8.28, 23.514], [7.921, 3.032, 21.754], [10.646, 3.04, 21.55], [5.442, 1.281, 23.515], [9.444, 4.675, 19.496], [6.809, 4.782, 22.045], [5.399, 10.033, 21.558], [0.856, 5.799, 15.014], [1.526, 2.51, 14.312], [2.674, 6.528, 21.754], [2.999, 1.276, 23.565], [10.694, 1.283, 23.503], [9.976, 8.636, 15.441], [1.56, 4.779, 22.036], [3.282, 1.258, 16.5], [8.253, 8.282, 23.566], [2.998, 4.776, 23.566], [2.461, 8.466, 16.13], [3.772, 6.793, 18.715], [6.665, 4.768, 20.0], [8.599, 10.071, 15.528], [1.563, 8.277, 22.034], [5.395, 6.534, 21.559], [7.742, 1.341, 16.316], [9.231, 1.486, 19.688], [1.308, 9.982, 17.518], [2.616, 1.14, 18.419], [7.001, 2.835, 17.803], [3.672, 8.396, 14.235], [1.564, 1.278, 22.033], [8.254, 1.28, 23.564], [6.683, 1.182, 19.883], [9.784, 2.695, 17.553], [10.234, 9.879, 19.459], [5.718, 3.044, 19.461], [2.999, 8.279, 23.565], [4.242, 1.624, 19.374], [7.923, 6.531, 21.755], [2.676, 10.029, 21.748], [2.665, 4.92, 18.09], [6.462, 6.332, 17.574], [9.215, 8.287, 19.635], [10.692, 4.784, 23.51], [10.701, 3.204, 19.46], [10.694, 8.28, 23.506], [9.4, 6.53, 23.138], [5.394, 3.037, 21.56], [10.646, 6.532, 21.549], [8.252, 4.781, 23.568], [4.144, 3.027, 23.144], [9.4, 10.03, 23.135], [6.811, 1.281, 22.043], [10.649, 10.032, 21.549], [4.146, 10.027, 23.141], [3.55, 9.718, 18.93], [9.716, 6.725, 15.645], [1.239, 1.135, 19.877], [10.185, 6.496, 19.285], [4.146, 6.527, 23.144], [6.812, 8.282, 22.043], [5.436, 10.138, 19.412], [1.862, 3.027, 18.147], [1.488, 4.801, 19.915], [5.622, 6.371, 19.332], [6.768, 2.237, 16.567], [5.516, 0.051, 17.334], [6.662, 7.244, 16.123], [5.662, 2.34, 15.795], [1.672, 9.62, 16.188], [1.629, 10.37, 15.094], [4.7, 7.294, 12.943], [4.013, 6.147, 13.042], [1.255, 8.432, 19.814], [2.834, 5.058, 16.129], [9.322, 6.55, 17.485], [4.788, 0.772, 15.984], [9.75, 1.026, 14.696], [7.335, 8.739, 16.513], [8.641, 1.649, 18.069], [4.555, 10.169, 14.732], [9.198, -0.008, 17.7], [0.83, 1.105, 14.074], [7.336, 10.084, 14.006], [5.108, 7.531, 15.554], [7.794, 6.471, 15.038], [2.993, 6.233, 14.056], [4.203, 5.084, 12.234], [2.193, 5.612, 15.072]]}, "run_times": ["melt and quench of 2 cells with the learned potential PET-MAD, 64 runs (168 atoms): 3,073 to 8,856 s each on 4 vCPUs (AMD EPYC, Intel Xeon).", "r²SCAN relaxation, 128 runs (168 atoms): 133 to 904 s each on 16 vCPUs (AMD EPYC, Intel Xeon).", "HSE06 single point, 4 runs (168 atoms): 426 to 1,150 s each on 16 vCPUs (AMD EPYC, Intel Xeon)."]}